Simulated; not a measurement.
{"formula": "Cs2RbInBi2", "space_group": "Ibam", "property": "spin–orbit splittings at the band edges", "method": {"name": "r²SCAN with spin–orbit coupling", "program": "dft", "known_error": "In our tests on 11 semiconductors with no atom heavier than tellurium, r²SCAN's split-off energies were typically 5% under the measured ones (in Carrier and Wei, arXiv:cond-mat/0403409), while its gaps are usually too narrow, and its spin splittings have had only one test against measurement (Sakano et al., arXiv:1205.3005)."}, "notes": ["The bands, and so the gap, were made self-consistent with spin–orbit coupling, with no atom moved.", "The crystal has an inversion, which with time reversal keeps every level twofold, so no band's spins are split.", "Coordinates of k are in the reciprocal axes of the conventional cell.", "The remaining notes are on the crystal's structure and ground state.", "The ground state's two gaps alone don't show whether spin–orbit coupling has inverted the bands.", "Without spin–orbit coupling, the gap in r²SCAN+rVV10 of a compound of Pb, Bi or Po can be far wider than the real one, as it is in PbTe and Bi₂Te₃.", "With spin–orbit coupling a gap in r²SCAN+rVV10 is usually too narrow, unless the bands are inverted, so it needn't be nearer the real one than the gap without."], "caution": "Some of these results are doubtful; see the notes after them.", "structure": {"cell": {"a": 8.485, "b": 16.808, "c": 7.76}, "sites": [["Cs", "8j", 0.2374, 0.3309, 0], ["Rb", "4a", 0, 0, 0.25], ["In", "4b", 0.5, 0, 0.25], ["Bi", "8j", 0.1895, 0.5978, 0]], "relaxed_in": "r²SCAN+rVV10", "starting_structure": "a calculated one from the Alexandria database"}, "values": {"r²SCAN_gap_without_the_coupling_eV": 0.6, "r²SCAN_gap_with_the_coupling_eV": 0.25, "valence_top_at": "zone-boundary point k = (0, 1, 0)", "conduction_bottom_at": "Γ", "valence_spin_splitting_meV": 0, "valence_spin_splitting_coefficient_α_eV_Å": 0, "conduction_spin_splitting_meV": 0, "conduction_spin_splitting_coefficient_α_eV_Å": 0}, "ground_state": {"method": "r²SCAN+rVV10", "program": "dft", "energy_above_hull_meV_per_atom": 0, "magnetic_order": "none"}, "notes_on_the_results": {"notes": ["In so narrow a gap the coupling may have inverted the bands, which this calculation doesn't check.", "Without the coupling, neither edge is a threefold level that lies clear of the other bands, so no split-off energy is given."]}, "run_times": {"this_property": ["r²SCAN single point, 2 runs (12 atoms): 13 s (16 k-points) and 29 s (75 k-points) on 4 vCPUs (Intel Xeon).", "r²SCAN single point with band energies (12 atoms, 48 k-points, bands at 63 k-points): 15 s on 16 vCPUs (AMD EPYC).", "r²SCAN single point with band energies (12 atoms, 48 k-points, bands at 11 k-points): 28 s on 4 vCPUs (Intel Xeon).", "r²SCAN+SOC single point with band energies (12 atoms, 32 k-points, with a search for the band edges over many further k-points): 48 s on 16 vCPUs (Intel Xeon).", "Together these used 21 vCPU-minutes."]}}